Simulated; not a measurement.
{"formula": "GaSe", "space_group": "C2/m", "property": "point defect", "of": {"defect": "Br on Se's site", "site": ["Se", "4i", 0.0441, 0, 0.3296]}, "method": {"name": "r²SCAN+rVV10 supercell at one k-point, searched from several starting structures in PBEsol, corrected for its size, and set against HSE06's band edges", "program": "VASP 6.6.1, with our DFT code for the band edges and the permittivity, and pydefect 0.10.1 for the correction"}, "notes": ["Charges from +1 to −3 were calculated, in a supercell of 48 atoms whose images lie 10.0 Å apart. There, at one mean-value k-point, away from Γ, VASP relaxed 24 defect structures with PBEsol, and then, with r²SCAN+rVV10, the best at each charge that the defect held. A relaxation stops, often at its first step in the second functional, once it is predicted to gain under 4 meV more in the first or 8 meV in the second, and that gain is counted. One that runs out of steps may have up to 50 meV left. The size correction (after Kumagai and Oba) uses a static permittivity of 6.2 to 11.2 by axis. Of three sites it is on the one that is lowest at a charge of +1, by 0.06 and 0.16 eV in PBEsol. Its other charges were started only there, and on another site its levels may differ.", "The remaining notes are on the crystal's structure and ground state.", "The gap in r²SCAN+rVV10 is typically 20 to 30% too narrow, by our tests."], "caution": "Some of these results are doubtful; see the notes after them.", "structure": {"cell": {"a": 16.601, "b": 3.757, "c": 9.818, "beta": 104.74}, "sites": [["Ga", "4i", 0.0665, 0, 0.0876], ["Ga", "4i", 0.2539, 0, 0.699], ["Ga", "4i", 0.3623, 0, 0.5754], ["Se", "4i", 0.0441, 0, 0.3296], ["Se", "4i", 0.3438, 0, 0.3202], ["Se", "4i", 0.3423, 0, 0.9418]], "relaxed_in": "r²SCAN+rVV10", "starting_structure": "a calculated one from the Alexandria database"}, "values": {"host_band_gap_eV": 2.15, "stable_charges": [1, -1], "transition_levels": [{"charges": "+1/-1", "above_valence_band_eV": 1.57, "below_conduction_band_eV": 0.59}], "formation_energy_with_fermi_level_at_valence_band_top_eV": {"+1": -0.35, "0": 1.54, "-1": 2.79, "-2": 5.31, "-3": 7.57}, "formation_energy_with_fermi_level_in_mid_gap_eV": 0.72, "growth_for_these_energies": {"favours_the_defect": "most", "chemical_potentials_from_elements_at_0_K_eV": {"Br": -1.27, "Se": -1.32}, "in_equilibrium_with": ["elemental Ga", "solid Ga₃Se₃Br (structure by analogy)"]}, "capture_of_a_carrier": {"charge_before": -1, "captures": "hole", "zero_phonon_line_eV": 1.24, "relaxation_energy_eV": 0.67, "mean_phonon_energy_meV": 15, "huang_rhys_factor": 43.9, "classical_barrier_to_nonradiative_capture_eV": 0.12, "emission_peak_if_radiative_eV": 0.58, "emission_width_at_300_K_eV": 0.44}}, "ground_state": {"method": "r²SCAN+rVV10", "program": "our DFT code", "energy_above_hull_meV_per_atom": 17, "magnetic_order": "none"}, "notes_on_the_results": {"notes": ["Aligned by the mean electrostatic potential, HSE06's valence-band top lies 0.21 eV below r²SCAN+rVV10's, and its conduction-band bottom 0.27 eV above r²SCAN+rVV10's, whose gap is 1.68 eV with the supercell's settings. Unless it is said below, a deep level stays put while those edges move, so its depth changes by that edge's shift.", "The level (+1/−1) takes more than one electron at once (negative U), and there the charge 0 lies 0.32 eV higher.", "At a charge of +1, it has 3 Ga at 2.63 to 2.69 Å, where Se had 3 Ga at 2.46 to 2.50 Å. At a charge of −1, it has 2 Ga at 2.52 to 2.65 Å, where Se had 3 Ga at 2.46 to 2.50 Å (of which 1 Ga is now 3.33 Å away), and lies 0.9 Å off the site, and one Ga atom has moved 1.0 Å off its site.", "At a charge of −3 it or the atoms near it can rearrange, but the best such structure that was found misses being stable by 0.47 eV where it comes nearest: it has 1 Ga at 2.41 Å, where Se had 3 Ga at 2.46 to 2.50 Å (of which 2 Ga are now 3.40 to 3.51 Å away), and lies 1.1 Å off the site, and one Ga atom has moved 1.6 Å towards the defect's site.", "At a charge of −1 the defect can capture a hole from the valence-band top, which frees 1.24 eV. The atoms then move, by 11.4 amu^½ Å in mass-weighted distance, and give 0.67 eV to phonons, so the emission peaks at 0.58 eV. Of that relaxation, 0.05 eV is the correction for the cell's size, mostly for the ions' polarisation beyond it. The motion and its forces are only those within the cell. By the forces that set off that motion, the phonons' mean energy is 15 meV, and so the Huang–Rhys factor is 44. That makes the band 0.24 eV wide at half its height in the cold, and 0.44 eV at 300 K. The two states' parabolas cross 0.12 eV up, which is the classical barrier to capture without light. Any error in HSE06's gap passes into these energies. This capture is at the level (0/−1), 1.24 eV above the valence-band top and 0.91 eV below the conduction-band bottom. That isn't among the levels above, since the state at a charge of 0 misses being stable by 0.32 eV where it comes nearest. In that state, with one unpaired electron and 48% of the atoms' spin on two Ga, it has 3 Ga at 2.61 to 2.89 Å, where Se had 3 Ga at 2.46 to 2.50 Å, and lies 0.4 Å off the site. Stiff modes rule the phonons' mean energy, so the Huang–Rhys factor is a lower bound. In our tests in GaN, this method's emission peaks were 0.15 to 0.9 eV too low.", "Br₂ is taken as no richer than at 1000 K and 1 bar, and all else is at 0 K. With the Fermi level less than 0.35 eV above the valence-band top its energy is below zero, so it would form until it had pushed the Fermi level back.", "The size correction reaches 1.7 eV, so the energy at a charge of −3 is less sure. Only the nearest neighbours are listed, so longer bonds may be left out.", "The remaining notes are on the crystal's structure and ground state.", "The crystal lies 17 meV per atom above another structure of this formula, a measured one (COD 2105478) in space group P-6m2."], "on_the_method": {"known_error": "Twenty donors' levels were 0.15 eV from measured ones on average, but the seven deeper than 0.1 eV were 0.4 off and the worst 1.4; formation energies were 0.5 eV off for Schottky and Frenkel pairs, nearly all in halides, and a like calculation of neutral oxygen vacancies was 0.8 eV off."}}, "run_times": {"this_property": ["Our DFT code, r²SCAN single point, 2 runs (12 atoms): 20 s (36 k-points) and 36 s (144 k-points) on 4 vCPUs (AMD EPYC).", "Our DFT code, r²SCAN single point with band energies (12 atoms, 36 k-points, bands at 61 k-points): 8 s on 16 vCPUs (AMD EPYC).", "Our DFT code, r²SCAN single point with band energies (12 atoms, 36 k-points, bands at 5 k-points): 16 s on 4 vCPUs (AMD EPYC).", "Our DFT code, HSE06 single point with band energies (12 atoms, 36 k-points, bands at 3 k-points): 1.9 min on 16 vCPUs (Intel Xeon).", "Our DFT code, r²SCAN single point with band energies (12 atoms, 60 k-points, bands at 4 k-points): 12 s on 4 vCPUs (Intel Xeon).", "Our DFT code, r²SCAN DFPT Γ-point phonons, permittivity and Born charges with their ground state (12 atoms, 60 k-points, further k-points of its own for the field's response): 95 s on 16 vCPUs (Intel Xeon).", "pydefect, finite-size charge corrections, 26 runs: 2 to 3 s each on 4 vCPUs (Intel Xeon), summing to 55 s.", "Its runs, timed or not, include those on the perfect crystal, and any on an element, but not those behind its hull of competing phases."]}}